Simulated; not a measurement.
{"formula": "V4OF11", "space_group": "P1", "property": "Bader charges", "method": {"name": "r²SCAN+U (U = 1 eV on V), with Bader's analysis of the density", "program": "our DFT code", "known_error": "In our tests on over 100 crystals, our DFT code's and VASP's mean charges of an element differed by 0.01 e in the median, and by about 0.3 e at most, in perchlorates, where our DFT code's match a calculation with all the electrons."}, "notes": ["Sites are numbered by element in the order of the structure's list, and are given only where an element's atoms differ by 0.05 e or more.", "A Bader charge is not an oxidation state: in a salt it's usually smaller, and in an alloy it also counts how the atoms share the space.", "Our own script averages the atoms' charges, and gives any maximum of the density on a bond between two like atoms of a non-metal or metalloid to those atoms.", "The remaining notes are on the crystal's structure and ground state.", "In our tests on five chlorides and bromides, the gap in r²SCAN with a U was up to 1.5 eV too narrow. We have tested no fluoride, whose gap may be several eV too narrow.", "r²SCAN+U can choose the wrong magnetic order, or give one to a crystal that really has none."], "values": {"mean_charges_e": {"V": 2.2, "O": -0.9, "F": -0.72}, "charges_of_unlike_sites_e": {"V1": 2.16, "V2": 2.18, "V3": 2.29, "V4": 2.16}, "mean_basin_volumes_Å3": {"V": 7.5, "O": 14.9, "F": 14.0}}, "structure": {"cell": {"a": 5.057, "b": 5.359, "c": 7.389, "alpha": 93.28, "beta": 90.02, "gamma": 90.48}, "sites": [["V", "1a", 0, 0, 0], ["V", "1a", -0.0017, 0.0002, 0.5007], ["V", "1a", 0.4717, 0.4816, 0.506], ["V", "1a", 0.5008, 0.5011, 0.0008], ["O", "1a", 0.222, 0.2933, 0.545], ["F", "1a", 0.108, 0.9891, 0.2499], ["F", "1a", 0.1914, 0.6834, 0.9418], ["F", "1a", 0.296, 0.7971, 0.5584], ["F", "1a", 0.3099, 0.1828, 0.9425], ["F", "1a", 0.389, 0.5013, 0.2496], ["F", "1a", 0.6133, 0.5055, 0.7508], ["F", "1a", 0.689, 0.8199, 0.057], ["F", "1a", 0.7057, 0.2017, 0.4402], ["F", "1a", 0.7839, 0.6939, 0.4513], ["F", "1a", 0.81, 0.3177, 0.0568], ["F", "1a", 0.887, 0.0044, 0.7498]], "relaxed_in": "r²SCAN+U (U = 1 eV on V)", "starting_structure": "a calculated one from the Materials Project"}, "ground_state": {"method": "r²SCAN+U", "program": "our DFT code", "energy_above_hull_meV_per_atom": 1, "magnetic_order": "ferromagnetic"}, "run_times": {"this_property": ["Our DFT code, r²SCAN+U single point with Bader charges (16 atoms, 192 k-points, spin-polarised): 92 s on 16 vCPUs (AMD EPYC)."]}}